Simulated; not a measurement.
{"material": "amorphous SiO₂/largely crystalline HfO₂ with an oxide layer of 75% Gd and 25% Ca", "family": "dipole layers between amorphous silica and largely crystalline hafnia", "design": {"dopant": "Gd", "codopant": "Ca", "share": 25}, "added_cations_1e14_per_cm2": {"Ca": 1.81, "Gd": 5.44}, "method": "Learned potentials made this structure. NEP89 quenched the two films, and PET-MAD relaxed them, and then, with every mass set to 25 u, melted the middle of the stack at 5000 K, held it at 3200 K for 4.5 ps, cooled it to 1400 K in 9 ps and then to 100 K, and relaxed it. r²SCAN in VASP at 420 eV (PAW, Γ point, dipole correction) then relaxed it for up to 12 steps, towards 0.12 eV/Å. Atoms tagged 0 stayed where the potentials put them, and those tagged 2 moved as one body. A threshold shift is the vacuum step of a blank, which is the same stack with a layer of HfO₂, less this stack's. The learned potential is poor for open 4f shells, so it melted Y in place of Gd, and only the DFT relaxation tells the two apart. There Gd is trivalent, with its 4f electrons held in the core, so their levels are left out of the gap. Our DFT code has no PAW file of Eu, Gd or Yb with 4f in the core, so VASP calculated these cells. The undoped ones are our DFT code's.", "check_against_measurements": "This method missed its check: for six elements, differences between mean shifts were 0.32 V off, where 0.25 was allowed and predicting no change gives 0.44. That supports a large change's direction, and not its size. The other quantities are unchecked. No measured shift was compared for Ca. Measured with Gd alone, in other stacks: about −0.35 V from a cap of unknown dose, though +0.11 V without the gate's silicon overlayer (Caraveo-Frescas et al., Applied Physics Letters, 2012).", "limits": "There is no silicon channel, gate metal or fixed charge, and the layer was put at the interface by hand. The potentials have no explicit long-range electrostatics. PET-MAD's energies favour large dipoles more than r²SCAN's do, so it probably exaggerates differences between layers. The slab's free faces can set its gap. The melt's height is fixed by an assumed volume for each oxide, which the added thickness mostly repeats.", "note": "This is one small glass. Its step scatters from glass to glass by 0.6 to 1.2 V, depending on the layer, so only the mean of many is a prediction. A state's shares are of its weight inside VASP's PAW spheres, and another division would give other shares.", "zero_of_the_shifts": "The blank only adds HfO₂ to HfO₂, which should shift nothing, yet its vacuum step lies 0.26 ± 0.05 V from that of the stack with no layer, for an unknown cause. So the zero of these shifts is unsure by about that much, and those from the blank were mostly more negative than the measured ones.", "threshold_shift_of_all_cells_V": {"mean": -0.67, "standard_error": 0.079, "cells": 127, "mean_from_the_stack_with_no_layer": -0.409}, "r2SCAN": {"vacuum_step_hafnia_less_silica_eV": 1.557, "slab_gap_eV": 2.384, "highest_filled_state_shares": {"O": 0.9, "Si": 0.0, "Hf": 0.1, "Ca": 0.0, "Gd": 0.0}, "lowest_empty_state_shares": {"O": 0.45, "Si": 0.53, "Hf": 0.0, "Ca": 0.0, "Gd": 0.02}, "threshold_shift_V": -2.823, "largest_force_left_eV_per_angstrom": 0.063, "dopants": {"Ca": {"effective_coordination_number": 5.35, "oxygen_bond_angstrom": 2.397, "share_of_its_oxygens_on_Si": 0.58, "share_of_its_oxygens_on_Hf": 0.58}, "Gd": {"effective_coordination_number": 5.4, "oxygen_bond_angstrom": 2.308, "share_of_its_oxygens_on_Si": 0.71, "share_of_its_oxygens_on_Hf": 0.43}}, "Si_O_Si_bridges": 39, "oxygens_on_one_Si": 18, "O_O_bonds": 0}, "structure_from_the_learned_potentials": {"cell_angstrom": [10.5, 10.5, 29.0], "elements": "O O Si O O O O O O Si Si O Si Si Si O O O Si O O O Si O O O Si Si O O Si O O O Si O Si O O Si O O O O O Si O Si O Si Si O O Si Si Si O O O O O Si O O O O Si Si O O O O Hf O O Hf Hf O O Hf O O O Hf O O O O O O O O O Hf O O O Hf Hf O O Hf O Hf O O Hf O Hf O Hf O O O Hf O Hf Hf O O O O O Hf Hf O Hf Hf Hf Hf O O O O O O Hf O O O O Hf O O Ca Gd O O O O O Gd O O O Gd Ca O O Gd Gd O Gd", "tags": "0111101110000010111110111110000101101110001000100110001101101110110101012112212111112221121122221122211112222121211112222211211211111122112222221111111111111111111", "positions_angstrom": [[4.499, 5.243, 8.088], [2.106, 3.064, 9.794], [6.265, 4.385, 11.645], [4.989, 0.795, 12.536], [3.636, 6.771, 10.109], [5.368, 9.921, 7.917], [3.745, 9.947, 17.902], [6.567, 2.792, 11.602], [8.429, 7.741, 10.147], [0.792, 3.009, 8.738], [7.914, 2.068, 6.464], [8.447, 5.785, 8.597], [2.76, 0.124, 5.724], [0.438, 2.083, 5.953], [7.518, 6.458, 9.787], [2.792, 8.955, 5.31], [1.206, 7.541, 9.603], [7.242, 0.209, 11.66], [8.929, 8.176, 11.669], [5.128, 7.188, 16.568], [7.82, 7.739, 12.737], [0.823, 3.657, 5.569], [2.58, 7.979, 10.276], [5.698, 1.074, 9.883], [9.174, 1.854, 12.09], [9.685, 4.562, 12.012], [2.315, 3.487, 11.414], [3.788, 9.513, 8.111], [1.086, 4.467, 8.019], [6.609, 2.054, 5.459], [2.963, 7.455, 6.141], [6.062, 6.871, 9.311], [4.731, 3.863, 5.833], [6.094, 4.841, 13.155], [4.778, 5.873, 9.522], [4.02, 1.155, 5.305], [2.356, 6.337, 12.737], [0.389, 0.408, 14.902], [9.534, 9.69, 11.761], [8.201, 5.135, 7.14], [9.337, 1.757, 5.711], [6.716, 5.608, 6.571], [1.034, 2.722, 12.071], [8.079, 3.522, 7.168], [2.84, 0.066, 7.343], [6.01, 0.874, 8.333], [7.451, 5.322, 10.924], [5.057, 2.26, 5.991], [9.622, 5.495, 6.37], [10.044, 3.084, 11.557], [6.056, 1.271, 11.437], [3.342, 8.028, 7.618], [1.396, 0.926, 5.263], [5.08, 5.308, 6.558], [4.3, 0.185, 13.868], [9.605, 9.932, 14.977], [7.493, 1.018, 7.654], [3.588, 3.231, 12.3], [2.425, 7.864, 11.964], [1.676, 6.366, 6.158], [5.065, 4.693, 10.57], [6.755, 7.456, 16.395], [10.064, 3.159, 9.829], [4.261, 6.503, 5.76], [3.3, 9.352, 9.701], [8.921, 9.836, 16.39], [0.707, 5.04, 6.507], [8.638, 0.381, 12.409], [0.707, 1.94, 7.535], [1.921, 5.184, 11.551], [5.08, 1.998, 7.604], [2.761, 0.557, 13.88], [9.083, 4.659, 22.198], [5.52, 0.13, 20.129], [9.1, 10.141, 20.099], [3.831, 2.072, 23.303], [7.331, 2.073, 23.305], [3.915, 2.401, 18.311], [5.58, 6.021, 23.678], [1.858, 8.931, 18.194], [2.135, 10.057, 19.998], [7.298, 4.835, 17.898], [9.049, 7.458, 19.773], [9.082, 8.952, 18.368], [0.327, 8.795, 21.922], [9.084, 3.217, 23.727], [3.831, 8.795, 21.919], [3.725, 4.997, 18.008], [0.818, 2.245, 17.734], [3.835, 6.073, 21.72], [8.441, 0.139, 14.002], [2.464, 8.455, 16.153], [7.325, 8.794, 21.92], [9.076, 9.907, 22.205], [7.329, 6.075, 21.72], [9.077, 0.773, 23.677], [0.704, 4.95, 17.975], [0.26, 6.149, 19.516], [5.579, 9.911, 22.208], [7.336, 3.544, 21.912], [2.08, 3.214, 23.721], [0.24, 1.189, 19.562], [6.537, 2.066, 18.152], [5.444, 3.745, 18.059], [9.131, 5.0, 20.078], [0.332, 6.075, 21.718], [5.584, 4.661, 22.196], [5.58, 0.776, 23.684], [0.328, 7.318, 23.308], [9.056, 2.148, 19.555], [3.83, 7.319, 23.308], [4.251, 9.01, 14.051], [9.075, 8.463, 23.732], [5.581, 4.642, 19.971], [7.785, 4.33, 16.054], [2.074, 4.908, 20.125], [7.442, 6.197, 19.532], [0.33, 2.072, 23.302], [2.079, 6.019, 23.674], [3.834, 3.543, 21.91], [2.079, 0.772, 23.675], [0.327, 0.824, 21.718], [7.691, 7.432, 17.698], [7.424, 0.983, 19.638], [7.326, 7.319, 23.309], [10.172, 7.174, 11.877], [2.153, 3.584, 18.526], [2.079, 9.906, 22.203], [4.449, 9.082, 16.211], [3.982, 6.226, 19.643], [2.355, 7.373, 19.322], [7.385, 10.116, 18.215], [9.673, 4.775, 15.332], [0.284, 10.166, 18.194], [3.837, 0.824, 21.721], [2.079, 8.462, 23.731], [3.721, 0.801, 19.578], [2.027, 2.162, 19.983], [7.327, 0.825, 21.721], [0.332, 3.544, 21.908], [5.576, 8.466, 23.737], [2.083, 4.658, 22.196], [9.08, 6.021, 23.676], [5.582, 3.219, 23.723], [5.789, 7.129, 13.602], [1.754, 9.15, 14.097], [1.277, 6.553, 13.919], [0.258, 7.617, 17.871], [5.047, 0.561, 15.291], [7.375, 6.389, 15.29], [6.525, 8.947, 15.744], [0.327, 2.645, 15.706], [10.102, 8.486, 14.455], [3.732, 5.969, 13.468], [8.478, 2.472, 15.937], [0.049, 5.888, 10.229], [1.547, 5.993, 16.206], [5.757, 3.808, 15.959], [2.233, 3.85, 15.514], [7.133, 0.733, 16.337], [4.087, 3.912, 14.344], [5.656, 7.207, 19.578], [9.461, 6.36, 13.847]]}, "structure_after_r2SCAN": {"cell_angstrom": [10.5, 10.5, 29.0], "elements": "O O Si O O O O O O Si Si O Si Si Si O O O Si O O O Si O O O Si Si O O Si O O O Si O Si O O Si O O O O O Si O Si O Si Si O O Si Si Si O O O O O Si O O O O Si Si O O O O Hf O O Hf Hf O O Hf O O O Hf O O O O O O O O O Hf O O O Hf Hf O O Hf O Hf O O Hf O Hf O Hf O O O Hf O Hf Hf O O O O O Hf Hf O Hf Hf Hf Hf O O O O O O Hf O O O O Hf O O Ca Gd O O O O O Gd O O O Gd Ca O O Gd Gd O Gd", "tags": "0111101110000010111110111110000101101110001000100110001101101110110101012112212111112221121122221122211112222121211112222211211211111122112222221111111111111111111", "positions_angstrom": [[4.499, 5.243, 8.088], [2.136, 3.009, 9.723], [6.422, 4.448, 11.58], [5.289, 0.95, 12.628], [3.712, 6.812, 10.08], [5.368, 9.921, 7.917], [3.914, 9.81, 17.77], [6.77, 2.873, 11.406], [8.473, 7.881, 10.009], [0.792, 3.009, 8.738], [7.914, 2.068, 6.464], [8.447, 5.785, 8.597], [2.76, 0.124, 5.724], [0.438, 2.083, 5.953], [7.563, 6.584, 9.742], [2.792, 8.955, 5.31], [1.268, 7.511, 9.487], [7.412, 0.3, 11.444], [9.004, 8.25, 11.548], [5.26, 7.098, 16.402], [7.859, 7.84, 12.579], [0.823, 3.657, 5.569], [2.601, 7.971, 10.222], [5.67, 1.095, 9.874], [9.279, 1.885, 12.162], [9.75, 4.572, 11.996], [2.408, 3.462, 11.326], [3.788, 9.513, 8.111], [1.086, 4.467, 8.019], [6.609, 2.054, 5.459], [2.963, 7.455, 6.141], [6.104, 6.935, 9.22], [4.731, 3.863, 5.833], [6.255, 4.83, 13.102], [4.846, 5.919, 9.492], [4.02, 1.155, 5.305], [2.435, 6.287, 12.632], [0.47, 0.35, 14.668], [9.666, 9.743, 11.64], [8.201, 5.135, 7.14], [9.337, 1.757, 5.711], [6.716, 5.608, 6.571], [1.13, 2.738, 12.032], [8.079, 3.522, 7.168], [2.84, 0.066, 7.343], [6.01, 0.874, 8.333], [7.56, 5.482, 10.914], [5.057, 2.26, 5.991], [9.622, 5.495, 6.37], [10.124, 3.093, 11.576], [6.202, 1.36, 11.376], [3.342, 8.028, 7.618], [1.396, 0.926, 5.263], [5.08, 5.308, 6.558], [4.451, 0.202, 13.813], [9.7, 9.862, 14.817], [7.493, 1.018, 7.654], [3.723, 3.205, 12.132], [2.435, 7.839, 11.885], [1.676, 6.366, 6.158], [5.215, 4.76, 10.521], [6.89, 7.376, 16.26], [10.09, 3.162, 9.838], [4.261, 6.503, 5.76], [3.301, 9.37, 9.686], [9.09, 9.745, 16.254], [0.707, 5.04, 6.507], [8.741, 0.391, 12.328], [0.707, 1.94, 7.535], [2.006, 5.153, 11.42], [5.08, 1.998, 7.604], [2.918, 0.593, 13.719], [9.277, 4.519, 22.023], [5.716, 0.003, 19.956], [9.298, 9.996, 19.934], [4.026, 1.932, 23.128], [7.526, 1.933, 23.13], [4.131, 2.257, 18.192], [5.775, 5.882, 23.504], [2.04, 8.793, 18.059], [2.312, 9.916, 19.834], [7.463, 4.738, 17.745], [9.234, 7.32, 19.593], [9.26, 8.828, 18.211], [0.522, 8.656, 21.747], [9.278, 3.077, 23.552], [4.025, 8.655, 21.744], [3.929, 4.832, 17.862], [1.061, 2.079, 17.568], [4.03, 5.933, 21.545], [8.482, 0.052, 13.886], [2.605, 8.404, 15.98], [7.52, 8.654, 21.746], [9.27, 9.768, 22.03], [7.524, 5.935, 21.545], [9.271, 0.633, 23.503], [0.877, 4.768, 17.853], [0.427, 5.984, 19.369], [5.773, 9.771, 22.033], [7.53, 3.405, 21.737], [2.275, 3.074, 23.546], [0.448, 1.026, 19.403], [6.75, 1.967, 18.048], [5.635, 3.617, 17.944], [9.309, 4.868, 19.905], [0.526, 5.936, 21.544], [5.778, 4.521, 22.022], [5.774, 0.636, 23.509], [0.522, 7.178, 23.133], [9.28, 1.983, 19.352], [4.024, 7.179, 23.133], [4.394, 9.026, 13.894], [9.27, 8.323, 23.558], [5.77, 4.501, 19.821], [7.93, 4.258, 15.914], [2.274, 4.77, 19.959], [7.627, 6.082, 19.389], [0.524, 1.932, 23.127], [2.274, 5.879, 23.5], [4.028, 3.403, 21.735], [2.274, 0.633, 23.5], [0.522, 0.684, 21.544], [7.853, 7.335, 17.536], [7.634, 0.847, 19.498], [7.52, 7.179, 23.134], [10.207, 7.198, 11.725], [2.359, 3.432, 18.392], [2.274, 9.766, 22.028], [4.58, 8.993, 16.083], [4.167, 6.071, 19.487], [2.577, 7.226, 19.126], [7.571, 9.993, 18.076], [9.818, 4.768, 15.259], [0.473, 10.012, 18.022], [4.032, 0.684, 21.546], [2.274, 8.322, 23.556], [3.915, 0.658, 19.435], [2.222, 2.013, 19.825], [7.521, 0.685, 21.547], [0.526, 3.404, 21.733], [5.771, 8.326, 23.562], [2.278, 4.518, 22.022], [9.274, 5.881, 23.502], [5.776, 3.079, 23.548], [5.885, 7.152, 13.519], [1.88, 9.143, 13.946], [1.331, 6.448, 13.778], [0.45, 7.465, 17.722], [5.124, 0.49, 15.279], [7.496, 6.313, 15.139], [6.656, 8.856, 15.582], [0.475, 2.565, 15.579], [10.198, 8.433, 14.263], [3.842, 5.953, 13.305], [8.634, 2.42, 15.746], [0.076, 5.852, 10.147], [1.521, 5.919, 16.084], [5.934, 3.669, 15.832], [2.367, 3.817, 15.355], [7.274, 0.678, 16.226], [4.227, 3.859, 14.267], [5.837, 7.051, 19.399], [9.499, 6.312, 13.719]]}, "run_times": ["melt and quench of 2 cells with the learned potential PET-MAD, 64 runs (163 atoms): 2,271 to 5,568 s each on 4 vCPUs (AMD EPYC, Intel Xeon).", "r²SCAN relaxation in VASP, 127 runs (163 atoms): 936 to 10,244 s each on 16 vCPUs (AMD EPYC, Intel Xeon).", "HSE06 single point in VASP, 4 runs (163 atoms): 1,462 to 2,427 s each on 16 vCPUs (AMD EPYC, Intel Xeon)."]}